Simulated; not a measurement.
{"material": "amorphous SiO₂/largely crystalline HfO₂ with an oxide layer of 50% Al and 50% Dy", "family": "dipole layers between amorphous silica and largely crystalline hafnia", "design": {"dopant": "Al", "codopant": "Dy", "share": 50}, "added_cations_1e14_per_cm2": {"Al": 3.63, "Dy": 3.63}, "method": "Learned potentials made this structure. NEP89 quenched the two films, and PET-MAD relaxed them, and then, with every mass set to 25 u, melted the middle of the stack at 5000 K, held it at 3200 K for 4.5 ps, cooled it to 1400 K in 9 ps and then to 100 K, and relaxed it. r²SCAN in our DFT code at 500 eV (PAW, Γ point, dipole correction) then relaxed it for up to 12 steps, towards 0.12 eV/Å. Atoms tagged 0 stayed where the potentials put them, and those tagged 2 moved as one body. The undoped stacks' and crystalline oxides' values were calculated beforehand in our DFT code, with the same PAW files. A threshold shift is the vacuum step of a blank, which is the same stack with a layer of HfO₂, less this stack's. The learned potential is poor for open 4f shells, so it melted Y in place of Dy, and only the DFT relaxation tells the two apart. There Dy is trivalent, with its 4f electrons held in the core, so their levels are left out of the gap.", "check_against_measurements": "This method missed its check: for six elements, differences between mean shifts were 0.32 V off, where 0.25 was allowed and predicting no change gives 0.44. That supports a large change's direction, and not its size. The other quantities are unchecked. Measured with Al alone, in other stacks: +40 mV for each 10¹⁴/cm² (Suarez-Segovia et al., IEEE Electron Device Letters), and +0.12 V for 0.56 nm of its oxide (Zheng et al., IEEE Transactions on Electron Devices, 2022). Measured with Dy alone, in other stacks: about −0.25 V from a 1 nm cap, of which an unknown share reached the interface (Van Elshocht et al., Journal of Vacuum Science and Technology B 27, 209, 2009).", "limits": "There is no silicon channel, gate metal or fixed charge, and the layer was put at the interface by hand. The potentials have no explicit long-range electrostatics. PET-MAD's energies favour large dipoles more than r²SCAN's do, so it probably exaggerates differences between layers. The slab's free faces can set its gap. The melt's height is fixed by an assumed volume for each oxide, which the added thickness mostly repeats.", "note": "This is one small glass. Its step scatters from glass to glass by 0.6 to 1.2 V, depending on the layer, so only the mean of many is a prediction. A state's shares are as our DFT code divides it among the atoms, and another division would give other shares.", "caution": "Some of these results are doubtful; see the notes after them.", "zero_of_the_shifts": "The blank only adds HfO₂ to HfO₂, which should shift nothing, yet its vacuum step lies 0.26 ± 0.05 V from that of the stack with no layer, for an unknown cause. So the zero of these shifts is unsure by about that much, and those from the blank were mostly more negative than the measured ones. This layer's mean shift is negative from the blank and positive from the stack with no layer, so the calculation doesn't show which way it moves a threshold.", "threshold_shift_of_all_cells_V": {"mean": -0.203, "standard_error": 0.077, "cells": 127, "mean_from_the_stack_with_no_layer": 0.067}, "r2SCAN": {"vacuum_step_hafnia_less_silica_eV": -1.256, "slab_gap_eV": 3.907, "highest_filled_state_shares": {"O": 0.95, "Si": 0.0, "Hf": 0.05, "Dy": 0.0, "Al": 0.0}, "lowest_empty_state_shares": {"O": 0.39, "Si": 0.0, "Hf": 0.59, "Dy": 0.01, "Al": 0.01}, "threshold_shift_V": -0.404, "largest_force_left_eV_per_angstrom": 0.087, "dopants": {"Al": {"effective_coordination_number": 3.95, "oxygen_bond_angstrom": 1.754, "share_of_its_oxygens_on_Si": 0.5, "share_of_its_oxygens_on_Hf": 0.5}, "Dy": {"effective_coordination_number": 4.8, "oxygen_bond_angstrom": 2.228, "share_of_its_oxygens_on_Si": 0.62, "share_of_its_oxygens_on_Hf": 0.38}}, "Si_O_Si_bridges": 40, "oxygens_on_one_Si": 16, "O_O_bonds": 0}, "structure_from_the_learned_potentials": {"cell_angstrom": [10.5, 10.5, 29.0], "elements": "O O O O O O Si O O O O Si O Si O O O O O O Si Si O O O Si O O Si Si O O Si O O O Si Si O O O Si O Si O Si O O O O O Si Si Si O O Si Si O Si O Si O Si O O O Si O O O Si O Hf Hf O O Hf O Hf Hf O O Hf O O Hf O O O O O Hf Hf Hf O O O O O O Hf O Hf O O O Hf O Hf O Hf Hf Hf O O Hf O O O O O O Hf O O O O O O O O Hf O O O Hf Hf O O Hf Hf O O O O O O O O O Dy Al O O O Al O Dy Dy O Al Al Dy", "tags": "01110010100100101010101110010100001011001011010001100111001001001101110112221122112222222111111122212222122211122111112121111222112112212122211111111111111111111111", "positions_angstrom": [[5.513, 0.102, 5.644], [0.948, 8.182, 13.731], [6.538, 7.847, 14.492], [6.098, 6.685, 10.39], [1.048, 9.253, 6.407], [4.401, 6.578, 8.532], [4.384, 3.358, 9.746], [0.268, 1.223, 5.603], [8.872, 7.301, 16.404], [9.171, 1.807, 7.589], [7.974, 6.078, 5.475], [9.732, 3.107, 14.596], [6.774, 4.021, 6.453], [9.333, 6.546, 8.216], [9.51, 0.647, 9.85], [2.059, 8.61, 8.721], [0.707, 3.352, 13.964], [5.366, 3.629, 8.534], [2.071, 9.78, 10.984], [2.837, 3.448, 9.094], [5.175, 7.634, 9.459], [8.251, 4.642, 6.253], [4.59, 4.584, 10.783], [8.738, 3.545, 13.34], [7.029, 4.797, 11.99], [6.03, 10.327, 8.658], [4.247, 4.987, 6.49], [6.724, 0.244, 10.04], [10.263, 1.562, 8.741], [2.53, 8.432, 10.271], [8.074, 7.434, 7.662], [4.642, 2.486, 6.236], [9.298, 1.867, 5.969], [9.106, 3.44, 5.531], [6.223, 2.862, 13.711], [2.879, 0.58, 6.143], [8.081, 0.99, 10.658], [1.816, 4.142, 13.068], [4.71, 0.629, 8.117], [7.489, 8.835, 5.548], [8.014, 2.588, 10.611], [4.408, 0.924, 6.527], [0.454, 0.228, 12.764], [7.169, 4.094, 13.526], [7.22, 0.104, 7.604], [5.651, 5.563, 11.486], [5.75, 8.758, 8.421], [9.016, 5.047, 7.642], [2.831, 7.26, 6.587], [1.859, 1.796, 11.061], [4.157, 8.466, 10.385], [1.318, 0.357, 6.523], [1.547, 7.996, 7.314], [1.666, 3.151, 10.222], [4.947, 5.996, 12.832], [1.219, 4.204, 11.436], [7.268, 7.373, 6.228], [4.265, 6.544, 6.91], [9.225, 6.544, 9.868], [5.257, 3.793, 6.922], [1.049, 0.831, 8.06], [1.823, 0.487, 11.973], [5.643, 7.14, 6.268], [7.098, 10.354, 5.992], [4.617, 2.016, 10.529], [2.056, 7.176, 11.149], [0.276, 7.023, 7.596], [10.437, 9.21, 13.011], [7.675, 7.993, 11.898], [0.231, 3.008, 9.426], [8.124, 0.929, 5.331], [9.063, 7.304, 11.439], [5.794, 4.94, 19.929], [0.427, 1.967, 23.239], [0.428, 7.222, 23.237], [5.68, 3.12, 23.66], [7.05, 5.154, 14.723], [7.001, 6.558, 16.123], [9.181, 8.371, 23.662], [9.178, 9.807, 22.133], [9.243, 3.878, 17.904], [9.42, 4.137, 15.8], [2.172, 8.369, 23.663], [7.427, 7.223, 23.242], [7.427, 0.718, 21.652], [3.926, 0.717, 21.65], [2.177, 4.556, 22.14], [5.678, 8.371, 23.669], [9.178, 5.929, 23.61], [9.578, 1.631, 15.129], [5.354, 1.951, 19.38], [3.583, 7.999, 13.55], [7.256, 9.444, 13.238], [3.631, 8.135, 16.901], [7.201, 0.848, 19.565], [10.481, 2.41, 18.563], [7.431, 3.444, 21.845], [3.927, 5.969, 21.655], [0.43, 5.96, 21.657], [4.301, 9.671, 15.445], [0.429, 3.434, 21.848], [3.927, 7.22, 23.241], [5.674, 0.68, 23.607], [2.176, 9.804, 22.132], [1.869, 7.598, 16.446], [0.427, 8.684, 21.839], [2.18, 5.927, 23.611], [5.679, 4.56, 22.136], [7.308, 4.942, 17.629], [3.894, 0.406, 19.524], [9.765, 9.937, 16.979], [5.677, 9.808, 22.138], [9.181, 4.558, 22.139], [8.542, 8.716, 17.983], [7.291, 10.439, 15.234], [8.957, 7.57, 19.5], [5.721, 0.25, 16.448], [4.045, 4.413, 17.972], [2.175, 3.116, 23.668], [5.713, 10.023, 20.117], [3.928, 3.442, 21.851], [8.956, 4.71, 19.772], [7.708, 2.476, 18.442], [3.93, 5.716, 19.566], [2.079, 9.934, 20.007], [9.176, 0.677, 23.606], [3.928, 8.691, 21.852], [0.427, 0.71, 21.654], [6.813, 7.449, 18.002], [7.088, 10.224, 17.896], [7.426, 5.97, 21.658], [0.444, 5.017, 17.524], [0.549, 0.719, 19.532], [9.178, 3.119, 23.665], [5.676, 5.929, 23.61], [9.238, 9.371, 14.101], [7.428, 1.974, 23.235], [5.837, 3.406, 18.053], [7.426, 8.691, 21.851], [2.176, 0.675, 23.604], [3.926, 1.97, 23.236], [7.6, 6.139, 19.52], [5.411, 2.161, 16.586], [10.078, 8.575, 11.555], [3.723, 7.406, 18.725], [4.8, 6.763, 15.924], [2.969, 0.49, 13.123], [4.25, 9.987, 17.813], [9.146, 10.388, 19.774], [5.438, 10.241, 13.013], [8.102, 0.381, 12.144], [1.948, 3.639, 18.216], [9.076, 0.043, 15.488], [2.385, 1.659, 18.969], [1.784, 5.654, 13.701], [9.508, 6.059, 12.332], [2.125, 7.179, 12.888], [3.189, 3.399, 13.075], [0.32, 6.387, 15.708], [4.709, 1.953, 12.607], [2.287, 4.703, 20.013], [4.984, 7.054, 14.158], [3.964, 9.688, 13.737], [9.221, 4.258, 11.126]]}, "structure_after_r2SCAN": {"cell_angstrom": [10.5, 10.5, 29.0], "elements": "O O O O O O Si O O O O Si O Si O O O O O O Si Si O O O Si O O Si Si O O Si O O O Si Si O O O Si O Si O Si O O O O O Si Si Si O O Si Si O Si O Si O Si O O O Si O O O Si O Hf Hf O O Hf O Hf Hf O O Hf O O Hf O O O O O Hf Hf Hf O O O O O O Hf O Hf O O O Hf O Hf O Hf Hf Hf O O Hf O O O O O O Hf O O O O O O O O Hf O O O Hf Hf O O Hf Hf O O O O O O O O O Dy Al O O O Al O Dy Dy O Al Al Dy", "tags": "01110010100100101010101110010100001011001011010001100111001001001101110112221122112222222111111122212222122211122111112121111222112112212122211111111111111111111111", "positions_angstrom": [[5.513, 0.102, 5.644], [0.991, 8.204, 13.685], [6.583, 7.92, 14.356], [6.125, 6.669, 10.35], [1.048, 9.253, 6.407], [4.401, 6.578, 8.532], [4.38, 3.339, 9.733], [0.268, 1.223, 5.603], [8.937, 7.462, 16.305], [9.171, 1.807, 7.589], [7.974, 6.078, 5.475], [9.772, 3.166, 14.519], [6.774, 4.021, 6.453], [9.333, 6.546, 8.216], [9.518, 0.646, 9.844], [2.059, 8.61, 8.721], [0.747, 3.396, 13.899], [5.366, 3.629, 8.534], [2.137, 9.795, 10.993], [2.837, 3.448, 9.094], [5.189, 7.63, 9.448], [8.251, 4.642, 6.253], [4.616, 4.547, 10.787], [8.787, 3.592, 13.257], [7.06, 4.811, 11.937], [6.03, 10.327, 8.658], [4.247, 4.987, 6.49], [6.742, 0.262, 10.031], [10.263, 1.562, 8.741], [2.556, 8.444, 10.257], [8.074, 7.434, 7.662], [4.642, 2.486, 6.236], [9.298, 1.867, 5.969], [9.106, 3.44, 5.531], [6.293, 2.901, 13.683], [2.879, 0.58, 6.143], [8.089, 1.044, 10.622], [1.851, 4.192, 13.021], [4.71, 0.629, 8.117], [7.489, 8.835, 5.548], [8.025, 2.64, 10.521], [4.408, 0.924, 6.527], [0.501, 0.248, 12.747], [7.223, 4.142, 13.479], [7.22, 0.104, 7.604], [5.674, 5.556, 11.447], [5.75, 8.758, 8.421], [9.016, 5.047, 7.642], [2.831, 7.26, 6.587], [1.832, 1.818, 11.038], [4.18, 8.456, 10.385], [1.318, 0.357, 6.523], [1.547, 7.996, 7.314], [1.66, 3.171, 10.202], [4.97, 6.016, 12.784], [1.241, 4.245, 11.402], [7.268, 7.373, 6.228], [4.265, 6.544, 6.91], [9.242, 6.55, 9.859], [5.257, 3.793, 6.922], [1.049, 0.831, 8.06], [1.865, 0.52, 11.956], [5.643, 7.14, 6.268], [7.098, 10.354, 5.992], [4.585, 1.987, 10.503], [2.063, 7.179, 11.109], [0.276, 7.023, 7.596], [10.479, 9.233, 12.969], [7.705, 8.092, 11.79], [0.228, 3.02, 9.41], [8.124, 0.929, 5.331], [9.082, 7.351, 11.405], [5.79, 5.112, 19.77], [0.415, 2.164, 23.065], [0.416, 7.419, 23.064], [5.668, 3.317, 23.487], [7.102, 5.238, 14.639], [7.077, 6.694, 16.0], [9.169, 8.569, 23.488], [9.166, 10.004, 21.96], [9.261, 4.039, 17.808], [9.427, 4.189, 15.71], [2.161, 8.566, 23.49], [7.415, 7.42, 23.068], [7.415, 0.915, 21.479], [3.915, 0.915, 21.477], [2.166, 4.753, 21.967], [5.666, 8.568, 23.496], [9.166, 6.126, 23.437], [9.653, 1.683, 15.035], [5.341, 2.131, 19.205], [3.633, 8.055, 13.456], [7.299, 9.53, 13.155], [3.7, 8.268, 16.775], [7.187, 1.032, 19.418], [10.478, 2.595, 18.495], [7.419, 3.641, 21.672], [3.916, 6.166, 21.482], [0.419, 6.158, 21.484], [4.403, 9.741, 15.311], [0.417, 3.632, 21.674], [3.915, 7.417, 23.068], [5.663, 0.877, 23.434], [2.165, 10.002, 21.958], [1.94, 7.723, 16.336], [0.416, 8.882, 21.665], [2.168, 6.124, 23.438], [5.667, 4.757, 21.962], [7.334, 5.113, 17.498], [3.878, 0.576, 19.347], [9.846, 10.113, 16.944], [5.665, 10.005, 21.964], [9.169, 4.755, 21.966], [8.568, 8.881, 17.898], [7.357, 10.507, 15.138], [8.946, 7.736, 19.407], [5.767, 0.383, 16.321], [4.058, 4.566, 17.812], [2.164, 3.314, 23.495], [5.701, 10.213, 19.946], [3.916, 3.64, 21.678], [8.961, 4.904, 19.646], [7.715, 2.661, 18.319], [3.923, 5.864, 19.404], [2.081, 10.105, 19.846], [9.165, 0.874, 23.432], [3.917, 8.888, 21.679], [0.415, 0.908, 21.48], [6.844, 7.638, 17.846], [7.126, 10.399, 17.762], [7.415, 6.167, 21.484], [0.459, 5.173, 17.386], [0.528, 0.833, 19.311], [9.166, 3.316, 23.492], [5.664, 6.126, 23.436], [9.282, 9.394, 14.055], [7.416, 2.171, 23.061], [5.844, 3.565, 17.876], [7.415, 8.888, 21.677], [2.164, 0.872, 23.43], [3.915, 2.167, 23.063], [7.587, 6.306, 19.376], [5.476, 2.296, 16.421], [10.126, 8.6, 11.515], [3.804, 7.577, 18.604], [4.867, 6.863, 15.838], [3.015, 0.561, 13.094], [4.286, 10.143, 17.658], [9.12, 10.528, 19.646], [5.484, 10.313, 12.891], [8.16, 0.494, 12.127], [1.977, 3.777, 18.033], [9.139, 0.11, 15.403], [2.36, 1.754, 18.673], [1.829, 5.7, 13.656], [9.494, 6.115, 12.321], [2.173, 7.214, 12.841], [3.224, 3.451, 13.051], [0.361, 6.53, 15.616], [4.752, 2.022, 12.579], [2.283, 4.844, 19.834], [5.03, 7.11, 14.074], [4.027, 9.743, 13.623], [9.241, 4.306, 11.076]]}, "notes_on_the_results": {"known_limit": "Where our DFT code holds a lanthanide's 4f shell in the core, it uses pslibrary's PAW files with an added f projector. That projector was set by agreement with VASP, so a repeat in VASP isn't wholly independent. "}, "run_times": ["melt and quench of 2 cells with the learned potential PET-MAD, 64 runs (164 atoms): 2,225 to 6,183 s each on 4 vCPUs (AMD EPYC, Intel Xeon).", "r²SCAN relaxation in our DFT code, 128 runs (164 atoms): 113 to 864 s each on 16 vCPUs (AMD EPYC, Intel Xeon).", "HSE06 single point in our DFT code, 4 runs (164 atoms): 510 to 821 s each on 16 vCPUs (AMD EPYC, Intel Xeon)."]}